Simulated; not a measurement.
{"material": "amorphous Si₈₅C₁₅ at 2.364 g/cm³", "family": "covalent amorphous films", "design": {"base": "Si", "second": "C", "second_percent": 15, "third": null, "third_percent": 0, "fourth": null, "fourth_percent": 0, "packing": 99}, "nominal_atomic_percent": {"C": 15.0, "Si": 85.0}, "method": "One cell of this glass, which learned potentials quenched from the melt and DFT then relaxed. One cell's values scatter about the glass's. Springs hindered gas molecules from forming while it was hot, and where there is Si they also hinder any O from bonding to C or H. The density is an input. So fast a quench leaves far more dangling bonds than a real film has, and the composition may really crystallise or unmix. VASP then calculated the cells in r²SCAN+rVV10 at one k-point, without spin. A learned potential proposes how the ions follow a strain or a field, and directions in which it slides are pinned. That can leave one cell's modulus a fifth too high. The moduli are Voigt's averages, an upper bound. Neighbours are counted within 0.4 Å of the sum of their covalent radii but not across four-membered rings, and their means are over the atoms other than hydrogen. The mean bond length averages each kind of bond's median, and leaves out bonds to hydrogen. The formation energy is from the elements' crystals and molecules, with no correction. The electrons' responses are plain r²SCAN's. The spectrum is of independent electrons on a finer mesh, with the empty bands raised by HSE06's shift. The index is at 633 nm, from ε∞ in a finite field, with that spectrum's dispersion.", "check_against_measurements": {"summary": "Against measurements on deposited films, at their measured densities, this method's mean error, and its root-mean-square error in a change, were: Young's modulus 15% high and 31% (9 cases, and 4 with no value); index 31% high and 76% (10 cases, and 7 with no value); dielectric constant κ 4% low and 23% (13 cases, and 1 with no value). Over amorphous materials of all sorts, they were 1% high and 2% for 50 bond lengths, and 1% high and 13% for 53 coordination numbers. The index did no better than predicting no change. No formation energy or thermal conductivity was compared.", "properties": {"Young's modulus": {"bar": "missed, with an error in a change of 31%, against a bar of 22% and 143% for predicting no change", "least_change_taken_as_resolved": "37%"}, "dielectric constant κ": {"bar": "missed, with an error in a change of 23%, against a bar of 15% and 40% for predicting no change", "least_change_taken_as_resolved": "27%"}, "mean bond length": {"bar": "missed, with an error in a change of 2.7% among films, against a bar of 2% and 22% for predicting no change", "least_change_taken_as_resolved": "4%"}, "mean coordination number": {"bar": "missed, with an error in a change of 13% (15% among films), against a bar of 10% and 69% for predicting no change", "least_change_taken_as_resolved": "17%"}}, "failed": {"refractive index": "an error in a change of 76%, against a bar of 3.5% and 18% for predicting no change"}}, "atoms_in_the_cell": {"C": 15, "Si": 85}, "density_g_per_cm3": 2.364, "youngs_modulus_gpa": 122.3, "mean_coordination": 3.96, "mean_bond_length_angstrom": 2.229, "formation_energy_ev_per_atom": 0.275, "pressure_gpa": -1.52, "bulk_modulus_gpa": 75.09, "shear_modulus_gpa": 49.774, "failures": [], "structure_from_the_learned_potential": {"cubic_cell_side_angstrom": 12.172, "positions_angstrom": {"C": [[0.724, 2.186, 4.401], [7.008, 3.636, 6.769], [0.084, 5.132, 5.109], [10.947, 11.97, 4.592], [8.184, 0.544, 6.301], [8.65, 1.327, 3.422], [5.992, 1.665, 4.586], [9.462, 5.861, 6.219], [7.841, 4.278, 3.958], [5.78, 0.877, 7.892], [11.37, 0.87, 1.861], [6.477, 2.773, 1.687], [9.255, 1.934, 0.499], [10.587, 3.649, 2.841], [10.025, 2.868, 5.662]], "Si": [[11.7, 3.964, 1.349], [9.96, 10.876, 11.621], [3.054, 9.876, 9.433], [9.492, 1.099, 5.048], [10.967, 6.527, 5.18], [1.397, 3.301, 9.879], [8.231, 6.106, 8.979], [11.292, 8.245, 9.82], [1.153, 5.044, 6.766], [11.452, 3.48, 4.541], [11.977, 8.069, 6.769], [7.013, 0.825, 9.339], [1.421, 5.249, 1.66], [6.259, 7.747, 4.378], [7.768, 3.098, 0.263], [11.228, 1.942, 0.284], [3.779, 7.591, 2.083], [12.108, 6.333, 8.434], [11.541, 11.541, 9.973], [10.514, 11.255, 7.962], [3.478, 2.24, 0.061], [0.377, 1.354, 10.678], [3.686, 5.696, 7.04], [6.564, 2.866, 10.368], [7.87, 6.997, 11.105], [5.477, 6.916, 10.862], [9.733, 8.523, 11.579], [4.282, 8.884, 11.153], [5.366, 1.352, 1.004], [11.199, 8.313, 3.406], [1.274, 9.801, 6.167], [8.999, 0.802, 7.999], [6.255, 5.322, 4.032], [8.045, 8.958, 5.334], [11.109, 7.58, 1.057], [1.274, 9.186, 3.92], [2.518, 8.564, 0.419], [7.216, 2.53, 3.42], [10.685, 5.478, 12.145], [10.151, 10.536, 3.496], [0.984, 6.904, 0.079], [8.576, 4.207, 5.683], [2.187, 0.376, 11.742], [5.416, 6.344, 0.938], [6.267, 12.032, 11.485], [1.308, 10.612, 0.65], [6.808, 4.336, 8.546], [4.412, 11.646, 2.314], [8.437, 0.196, 0.357], [1.091, 1.373, 6.114], [3.948, 3.248, 10.113], [7.143, 11.093, 5.864], [11.936, 11.637, 6.177], [10.159, 8.941, 7.904], [8.145, 11.82, 2.691], [5.34, 4.347, 5.946], [4.269, 7.721, 5.899], [2.004, 11.209, 2.852], [5.05, 11.531, 6.895], [2.35, 3.098, 3.866], [10.097, 5.214, 7.934], [9.196, 4.956, 2.838], [11.218, 11.196, 1.398], [3.825, 11.952, 10.208], [8.452, 5.305, 0.504], [8.562, 7.394, 7.012], [2.758, 7.381, 4.137], [3.521, 9.662, 7.12], [6.089, 12.001, 3.93], [0.168, 0.637, 3.438], [5.436, 10.18, 0.639], [4.117, 1.441, 8.581], [1.576, 5.37, 3.996], [5.351, 4.317, 2.045], [6.715, 1.754, 6.414], [0.842, 9.796, 10.356], [4.704, 5.313, 9.175], [6.008, 8.346, 2.078], [0.618, 2.982, 7.723], [0.313, 5.382, 10.539], [3.102, 3.712, 1.743], [9.888, 1.966, 2.285], [4.328, 2.469, 5.023], [3.326, 0.965, 6.449], [10.412, 2.842, 7.527]]}}, "structure_relaxed_by_dft": {"cubic_cell_side_angstrom": 12.172, "positions_angstrom": {"C": [[0.738, 2.164, 4.369], [7.033, 3.614, 6.756], [0.133, 5.106, 5.097], [10.936, 11.966, 4.555], [8.187, 0.499, 6.256], [8.668, 1.342, 3.396], [6.01, 1.635, 4.549], [9.508, 5.833, 6.24], [7.849, 4.282, 3.949], [5.788, 0.839, 7.86], [11.379, 0.899, 1.811], [6.439, 2.787, 1.675], [9.244, 1.999, 0.481], [10.6, 3.7, 2.828], [10.042, 2.842, 5.651]], "Si": [[11.712, 4.006, 1.318], [9.93, 10.948, 11.593], [2.96, 9.855, 9.446], [9.496, 1.088, 5.023], [11.057, 6.545, 5.318], [1.463, 3.324, 9.821], [8.343, 6.052, 9.045], [11.165, 8.3, 10.193], [1.303, 4.806, 6.686], [11.468, 3.469, 4.533], [12.053, 8.004, 6.96], [7.012, 0.727, 9.316], [1.419, 5.308, 1.621], [6.243, 7.73, 4.415], [7.719, 3.115, 0.24], [11.22, 2.001, 0.248], [3.842, 7.63, 2.147], [0.168, 6.087, 8.235], [11.509, 11.598, 9.937], [10.51, 11.136, 7.94], [3.457, 2.298, 0.006], [0.289, 1.442, 10.58], [3.719, 5.621, 7.026], [6.598, 2.797, 10.306], [7.841, 7.054, 11.106], [5.456, 6.949, 10.837], [9.541, 8.654, 11.831], [4.252, 8.919, 11.153], [5.309, 1.357, 0.993], [11.138, 8.309, 3.538], [1.269, 9.736, 6.178], [8.998, 0.678, 7.969], [6.247, 5.319, 4.039], [8.035, 8.895, 5.397], [10.976, 7.615, 1.227], [1.248, 9.133, 3.931], [2.592, 8.685, 0.545], [7.222, 2.525, 3.398], [10.628, 5.545, 0.045], [10.155, 10.552, 3.448], [0.94, 7.131, 0.264], [8.608, 4.192, 5.676], [2.12, 0.489, 11.675], [5.404, 6.371, 0.924], [6.293, 12.044, 11.503], [1.312, 10.709, 0.552], [6.864, 4.333, 8.551], [4.396, 11.63, 2.28], [8.459, 0.243, 0.366], [1.102, 1.262, 6.049], [4.12, 3.235, 10.103], [7.117, 11.052, 5.8], [11.915, 11.548, 6.133], [10.217, 8.805, 8.102], [8.166, 11.823, 2.661], [5.357, 4.301, 5.939], [4.254, 7.692, 5.936], [1.937, 11.169, 2.84], [5.047, 11.491, 6.876], [2.373, 3.078, 3.834], [10.188, 5.142, 7.954], [9.143, 4.898, 2.747], [11.207, 11.238, 1.353], [3.705, 11.965, 10.149], [8.382, 5.326, 0.464], [8.608, 7.363, 7.076], [2.768, 7.358, 4.169], [3.495, 9.643, 7.154], [6.116, 11.972, 3.86], [0.143, 0.638, 3.409], [5.453, 10.172, 0.645], [4.127, 1.424, 8.531], [1.596, 5.354, 3.947], [5.331, 4.35, 2.04], [6.736, 1.72, 6.382], [0.782, 9.865, 10.437], [4.764, 5.317, 9.166], [6.105, 8.335, 2.08], [0.673, 2.795, 7.706], [12.142, 6.186, 10.541], [3.083, 3.752, 1.703], [9.895, 2.0, 2.26], [4.342, 2.426, 4.984], [3.336, 0.905, 6.379], [10.441, 2.765, 7.527]]}}, "run_times": ["melt and quenches on learned NEPs in LAMMPS, and an anneal on PET-MAD-S 1.6, 6 runs (100 atoms): 2,186 to 3,331 s each on 4 vCPUs (AMD EPYC, Intel Xeon).", "r²SCAN+rVV10 relaxation in VASP, 6 runs (100 atoms): 402 to 841 s each on 16 vCPUs (AMD EPYC, Intel Xeon).", "r²SCAN response to a field in VASP, 3 runs (100 atoms): 1,750 to 3,249 s each on 16 vCPUs (AMD EPYC).", "r²SCAN+rVV10 force constants in VASP, 3 runs (100 atoms): 575 to 886 s each on 16 vCPUs (AMD EPYC).", "r²SCAN+rVV10 elastic constants in VASP, 6 runs (100 atoms): 841 to 1,616 s each on 16 vCPUs (AMD EPYC, Intel Xeon).", "HSE06 levels in VASP, 4 runs (100 atoms): 55 to 222 s each on 16 vCPUs (AMD EPYC, Intel Xeon).", "r²SCAN optical spectrum in VASP, 4 runs (100 atoms): 333 to 753 s each on 16 vCPUs (AMD EPYC, Intel Xeon).", "r²SCAN response to a field in VASP, with no result: 58 s on 16 vCPUs (Intel Xeon)."]}